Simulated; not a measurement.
{"formula": "YbPdGe2", "space_group": "Immm", "property": "relaxed structure and formation energy", "method": {"name": "r²SCAN", "program": "dft", "known_error": "On alloys and other crystals with few anions or none in our tests, it missed measured formation enthalpies by 0.05 eV per atom and volumes by 1.5% on average. Its competing phases and elements may have used any of our builds. Put on one zero, their energies agreed within 0.13 meV per atom in nine of ten, but about one magnetic run in fifty ended in another state."}, "notes": ["A learned potential took the relaxation's first steps, and DFT finished it. No distortion of lower symmetry was looked for, except any that an order of spins or orbitals brings, so the crystal may be unstable against one.", "The hull is built from a list of measured and predicted phases of these elements, in the same method. Most of those were relaxed by a learned potential and then loosely by DFT, which in a few left the potential's cell as it was.", "In our tests the cohesive energies of 22 transition metals missed by 0.4 eV per atom on average, and a compound carries its elements' errors in proportion.", "The states at the Fermi level are averaged over about 0.1 eV.", "A label such as Yb1 counts that element's sites, in the structure's order.", "The formation energy is relative to fcc Yb, fcc Pd (ferromagnetic in r²SCAN, unlike the real metal; the moments lower that metal by about 10 meV per Pd atom) and diamond Ge.", "r²SCAN binds trivalent Yb too weakly, by about 0.6 eV for each Yb atom beyond its usual error, and divalent YbCl₂ by 0.4, in our tests against measurement. It also puts Yb's filled 4f levels too high, which narrows the gap of a compound of divalent Yb or closes it."], "caution": "Some of these results are doubtful; see the notes after them.", "structure": {"cell": {"a": 4.344, "b": 8.831, "c": 16.114}, "sites": [["Yb", "4g", 0, 0.2387, 0], ["Yb", "4i", 0, 0, 0.2028], ["Pd", "8l", 0, 0.2497, 0.352], ["Ge", "4i", 0, 0, 0.4236], ["Ge", "4j", 0.5, 0, 0.0749], ["Ge", "8l", 0, 0.3507, 0.1966]], "relaxed_in": "r²SCAN", "before_relaxation": {"source": "a calculated one from the Materials Project", "space_group": "Immm", "cell": {"a": 4.426, "b": 9.017, "c": 16.106}, "sites": [["Yb", "4g", 0, 0.2412, 0], ["Yb", "4i", 0, 0, 0.2031], ["Pd", "8l", 0, 0.253, 0.3521], ["Ge", "4i", 0, 0, 0.4202], ["Ge", "4j", 0.5, 0, 0.0753], ["Ge", "8l", 0, 0.353, 0.1939]]}}, "values": {"formation_energy_eV_per_atom": -0.713, "energy_above_hull_meV_per_atom": 0, "cohesive_energy_eV_per_atom": 4.18, "band_gap_eV": 0.0, "states_at_fermi_level_per_eV_per_atom": 0.6, "unenhanced_sommerfeld_coefficient_mJ_per_K2_per_mol_of_atoms": 1.41, "density_g_per_cm3": 9.13, "volume_Å3_per_atom": 19.32, "magnetic_order": "none", "formation_energy_with_spin_orbit_eV_per_atom": -0.721, "band_gap_with_spin_orbit_eV": 0.0, "states_at_fermi_level_with_spin_orbit_per_eV_per_atom": null, "dimensions_of_bonding": 3, "is_polar": false, "nearest_neighbours_Å": {"Ge–Ge": 2.42, "Pd–Ge": 2.47, "Yb–Ge": 2.99, "Yb–Pd": 3.22}, "neighbours": {"Yb1": "4 Pd at 3.23 Å and 10 Ge (4 at 3.26, 2 at 3.32 and 4 at 3.40 Å)", "Yb2": "8 Ge (2 at 2.99, 4 at 3.01 and 2 at 3.10 Å) and 6 Pd (4 at 3.22 and 2 at 3.26 Å) [1 more Ge at 3.56 Å]", "Pd": "5 Ge at 2.47 to 2.66 Å and 5 Yb (2 at 3.22, 2 at 3.23 and 1 at 3.26 Å)", "Ge1": "1 Ge at 2.46 Å, 2 Pd at 2.49 Å and 4 Yb at 3.40 Å [4 more Ge at 3.20 Å]", "Ge2": "1 Ge at 2.42 Å, 2 Pd at 2.50 Å and 6 Yb (2 at 2.99 and 4 at 3.26 Å)", "Ge3": "3 Pd (2 at 2.47 and 1 at 2.66 Å), 1 Ge at 2.64 Å and 4 Yb (2 at 3.01, 1 at 3.10 and 1 at 3.32 Å) [4 more Ge at 3.20 to 3.29 Å]"}, "shortest_distances_of_other_pairs_Å": {"Yb–Yb": 3.89, "Pd–Pd": 3.94}, "lowest_mixture_of_other_formulas": [{"formula": "Yb2PdGe3", "space_group": "Fmmm", "share_of_atoms": 0.5, "formation_energy_eV_per_atom": -0.792, "structure_is_by_analogy": true}, {"formula": "YbPd2Ge2", "space_group": "I4/mmm", "share_of_atoms": 0.417, "formation_energy_eV_per_atom": -0.762, "structure_is_from": "the Materials Project"}, {"formula": "Ge", "share_of_atoms": 0.083}], "energy_above_that_mixture_meV_per_atom": 0}, "notes_on_the_results": {"notes": ["The values with spin–orbit coupling rest on a further run, with no atom moved. All the others leave it out. The states vary steeply with energy near the Fermi level, so their average can be far from the density at that level itself.", "Learned potentials relaxed some other structures of this formula and put them higher, and DFT didn't calculate them, so one may still be lower. The nearest is in space group Cmcm, and is estimated to lie about 20 meV per atom higher.", "The relaxed crystal is itself among the listed phases, one from the Materials Project, and the Materials Project or the COD lists a sample in its space group.", "No lower state came from starting with parallel or opposed spins."]}, "run_times": {"relaxation_and_ground_state": ["r²SCAN single point, 3 runs (16 atoms): from 20 s (120 k-points, light settings) to 36 s (45 k-points, spin-polarised) on 4 vCPUs (AMD EPYC), summing to 78 s.", "r²SCAN single point, 9 runs: from 14 s (16 atoms, 120 k-points, spin-polarised, light settings) to 55 s (32 atoms, 64 k-points, spin-polarised, light settings) on 16 vCPUs (AMD EPYC), summing to 4.3 min.", "r²SCAN relaxation (16 atoms, 135 k-points, 6 steps): 19 s on 16 vCPUs (AMD EPYC).", "r²SCAN single point with band energies (16 atoms, 135 k-points, bands at 123 k-points): 23 s on 16 vCPUs (AMD EPYC).", "r²SCAN single point with density of states (16 atoms, 80 k-points, 640-point k-mesh for the density of states): 26 s on 16 vCPUs (AMD EPYC).", "r²SCAN+SOC single point with density of states (16 atoms, 80 k-points, 640-point k-mesh for the density of states): 66 s on 16 vCPUs (AMD EPYC).", "Together these used 1.8 vCPU-hours."]}}